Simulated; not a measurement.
{"formula": "EuI2", "space_group": "P2_1/c", "property": "effective masses", "method": {"name": "r²SCAN+rVV10 without spin–orbit coupling or phonons, as the bare bands' conductivity masses, averaged over each edge's carriers at 300 K", "program": "The DFT code and BoltzTraP2 26.3.1", "known_error": "We have no test on magnets or on bands as narrow as its holes', whose masses depend strongly on the functional, and whose real carriers often hop as small polarons."}, "notes": ["A carrier's mass is the harmonic mean over directions.", "The distance to the next band is the least at one k-point, among the states within 0.1 eV of the edge.", "A density-of-states mass is that of one band with both spins which would hold as many carriers.", "Spin–orbit coupling on its heavy atoms can change the masses markedly.", "The moments are held in their order, which a real crystal may have lost at 300 K. Another order, even of nearly the same energy, can halve or double a heavy mass.", "Values are capped at 50 mₑ. A heavier mass is only rough, and the interpolation's noise can make it far too light.", "r²SCAN+rVV10 puts europium's filled 4f states too high, so the holes here may be theirs where a real crystal's aren't.", "Coordinates of k are in the reciprocal axes of the conventional cell.", "The remaining notes are on the crystal's structure and ground state.", "r²SCAN can make the volume of a compound of divalent Eu 5% too small.", "r²SCAN puts europium's filled 4f states too high, so the real gap may be much wider than r²SCAN's.", "With spin–orbit coupling a gap in r²SCAN+rVV10 is usually too narrow, so it needn't be nearer the real one than the gap without.", "r²SCAN+rVV10 can choose the wrong magnetic order, or give one to a crystal that really has none."], "caution": "Some of these results are doubtful; see the notes after them.", "structure": {"cell": {"a": 7.501, "b": 8.219, "c": 7.823, "beta": 97.83}, "sites": [["Eu", "4e", 0.2106, 0.055, 0.3079], ["I", "4e", 0.0816, 0.7266, 0.5033], ["I", "4e", 0.4008, 0.1072, 0.7172]], "relaxed_in": "r²SCAN+rVV10", "starting_structure": "a measured one from the Crystallography Open Database"}, "values": {"electron_mass_mₑ": 1.0, "electron_masses_by_direction_mₑ": {"at 20° from a": 0.54, "at 20° from the normal to the ab plane": 1.1, "along b": 4.9}, "electron_density_of_states_mass_mₑ": 0.87, "effective_density_of_conduction_states_at_300_K_per_cm3": 2e+19, "conduction_bottom_at": "zone-boundary point k = (0.5, 0, 0)", "distance_to_the_next_conduction_band_of_its_spin_eV": 0.02, "distance_to_the_conduction_bottom_of_the_other_spin_eV": 0.61, "hole_mass_mₑ": "over 50", "hole_masses_by_direction_mₑ": {"along b": "over 50", "at 10° from [10−1]": "over 50", "at 13° from [101]": "over 50"}, "hole_density_of_states_mass_mₑ": 33, "effective_density_of_valence_states_at_300_K_per_cm3": 4.8e+21, "valence_top_at": "Γ", "distance_to_the_next_valence_band_of_its_spin_eV": 0.0, "distance_to_the_valence_top_of_the_other_spin_eV": 2.35}, "ground_state": {"method": "r²SCAN+rVV10", "program": "dft", "energy_above_hull_meV_per_atom": 0, "magnetic_order": "ferromagnetic"}, "notes_on_the_results": {"notes": ["Holes, whose edge lies at Γ: 120 mₑ along b, 130 at 10° from [10−1] and 180 at 13° from [101], with a harmonic mean of 140. Their density-of-states mass, that of one band with both spins which would hold as many carriers as all their valleys do, is 33.2 mₑ. At the edge's own wavevector, the next band of its spin lies 0.03 eV lower. Among the states within 0.1 eV of the edge, that vertical distance falls to zero. The other spin's edge lies about 2.35 eV lower.", "The gap of these bands, 1.39 eV, is well under HSE06's, 3.47, so their edges may be other states than the real ones, or have other shapes.", "The interpolation failed our checks on a uniform k-mesh of 120 points, so these masses are from one of 300, with any finer points near the band edges."]}, "run_times": {"this_property": ["r²SCAN+rVV10 single point with band energies, 15 runs (12 atoms, 128 k-points, spin-polarised): from 29 s (bands at 1 k-point) to 2.2 min (bands at 320 k-points) on 16 vCPUs (AMD EPYC), summing to 19 min.", "BoltzTraP2, band interpolation and Boltzmann transport (12 atoms, 31 bands, 535 irreducible k-points): 9 s on 4 vCPUs (AMD EPYC).", "BoltzTraP2, band interpolation and Boltzmann transport (12 atoms, 31 bands, 1,598 irreducible k-points): 1.7 min on 32 vCPUs (AMD EPYC).", "Together these used 6.0 vCPU-hours."]}}